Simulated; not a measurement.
{"material": "amorphous Ge₁₆Se₈₄", "family": "selector and phase-change alloys", "design": {"base": "Se", "second": "Ge", "second_percent": 16, "third": null, "third_percent": 0, "fourth": null, "fourth_percent": 0}, "nominal_atomic_percent": {"Ge": 16.0, "Se": 84.0}, "method": "A learned potential (a NEP) cooled 6 melts of about 100 atoms (starting temperature 1200 K) at 0.7 K/ps, under 0.3 GPa, and another, PET-MAD, annealed them. r²SCAN+rVV10 then relaxed each glass's atoms and volume at 0 K. The melts were cooled under a load, which was chosen to bring six trial glasses near their measured densities. So fast a quench leaves more disorder than a real glass has, and the composition may really crystallise or unmix. VASP then calculated the cells in r²SCAN+rVV10 at one k-point, without spin. A cell counts as relaxed if no force is over 0.15 eV/Å. A learned potential proposes how the ions follow a strain or a field, and directions in which it slides are pinned. That can leave one cell's modulus a fifth too high. The moduli are Voigt's averages, an upper bound. Neighbours are counted within 0.4 Å of the sum of their covalent radii but not across four-membered rings, and their means are over the atoms. The mean bond length averages each kind of bond's median. The formation energy is from the elements' crystals and molecules, whose runs had their own cutoff and k-meshes, with no correction. The electrons' responses are plain r²SCAN's. The spectrum is of independent electrons on a finer mesh, with the empty bands raised by HSE06's shift. Tauc's line is fitted where α is 100,000 to 400,000 per cm. The index is at 1550 nm, from that spectrum alone. The index leaves out the defects' absorption, below the Tauc gap or under 0.25 eV in r²SCAN. A nearly gapless cell's index can be a fifth from the others'.", "check_against_measurements": {"summary": "Against measurements on chalcogenide films and glasses, this method's mean error, and its root-mean-square error in a change, were: density 3% low and 4% (32 cases, and 1 with no value); Young's modulus 14% low and 20% (32 cases); index 7% high and 11% (18 cases); dielectric constant κ 4% high and 24% (8 cases, and 2 with no value); Tauc gap 22% low and 29% (27 cases). Over amorphous materials of all sorts, they were 1% high and 2% for 50 bond lengths, and 1% high and 13% for 53 coordination numbers. Between like materials the Tauc gap did no better than predicting no change. There were too few cases to judge dielectric constant κ. No formation energy or thermal conductivity was compared.", "properties": {"density": {"bar": "met", "least_change_taken_as_resolved": "10%"}, "Young's modulus": {"bar": "missed, with an error in a change of 20%, against a bar of 13% and 44% for predicting no change", "least_change_taken_as_resolved": "22%"}, "refractive index": {"bar": "missed, with an error in a change of 11%, against a bar of 3.5% and 22% for predicting no change", "least_change_taken_as_resolved": "13%"}, "mean bond length": {"bar": "missed, with an error in a change of 2.7% among films, against a bar of 2% and 22% for predicting no change", "least_change_taken_as_resolved": "4%"}, "mean coordination number": {"bar": "missed, with an error in a change of 13% (15% among films), against a bar of 10% and 69% for predicting no change", "least_change_taken_as_resolved": "17%"}}, "failed": {"Tauc gap, between like materials": "an error in a change of 29%, against a bar of 9% and 24% for predicting no change"}}, "remarks": ["Tauc's line is fitted to the cells' mean r²SCAN spectrum of independent electrons, raised by that much, where α is 100,000 to 400,000 cm⁻¹."], "density_g_per_cm3": {"mean": 4.188, "standard_error": 0.025, "cells": 6}, "youngs_modulus_gpa": {"mean": 12.177, "standard_error": 0.444, "cells": 6}, "refractive_index": {"mean": 2.533, "standard_error": 0.015, "cells": 4}, "static_dielectric_constant": {"mean": 8.01, "standard_error": 0.076, "cells": 4}, "tauc_gap_ev": {"mean": 1.638, "standard_error": 0.034, "cells": 4}, "mean_coordination": {"mean": 2.32, "standard_error": 0.0, "cells": 6}, "mean_bond_length_angstrom": {"mean": 2.371, "standard_error": 0.001, "cells": 6}, "formation_energy_ev_per_atom": {"mean": -0.058, "standard_error": 0.002, "cells": 6}, "reuss_lower_bound_on_youngs_modulus_gpa": 10.439, "neighbours": {"Ge": {"Se": {"number": 4.0, "median_distance_angstrom": 2.382}}, "Se": {"Ge": {"number": 0.762, "median_distance_angstrom": 2.382}, "Se": {"number": 1.238, "median_distance_angstrom": 2.357}}}, "spectrum": {"note": "Near and below the gap it includes the defect states that so fast a quench leaves.", "photon_energy_ev": [0.6, 1.1, 1.6, 2.1, 2.6, 3.1, 3.6, 4.1, 4.6], "epsilon_2": [0.0, 0.0, 0.0, 0.99, 3.584, 5.694, 6.852, 6.67, 6.105]}, "notes_on_the_results": {"remarks": ["HSE06's highest filled and lowest empty levels at Γ, which may be a defect's, lie 1.93, 1.88, 1.95, 1.93 eV apart in the cells. It puts the six levels on each side of the gap 0.63 eV further apart, on average, than r²SCAN does.", "The cells' own indices are 2.557, 2.540, 2.545, 2.488, and those cells' mean density is 4.194 g/cm³."]}, "run_times": ["melt and quench on a learned NEP in LAMMPS, and an anneal on PET-MAD-S 1.6, 6 runs (100 atoms): 1,034 to 1,225 s each on 4 vCPUs (AMD EPYC).", "r²SCAN+rVV10 relaxation in VASP, 6 runs (100 atoms): 461 to 2,660 s each on 16 vCPUs (AMD EPYC, Intel Xeon).", "r²SCAN response to a field in VASP, 4 runs (100 atoms): 1,039 to 2,802 s each on 16 vCPUs (AMD EPYC, Intel Xeon).", "r²SCAN+rVV10 force constants in VASP, 4 runs (100 atoms): 502 to 746 s each on 16 vCPUs (AMD EPYC, Intel Xeon).", "r²SCAN+rVV10 elastic constants in VASP, 6 runs (100 atoms): 768 to 1,265 s each on 16 vCPUs (AMD EPYC, Intel Xeon).", "HSE06 levels in VASP, 4 runs (100 atoms): 193 to 287 s each on 16 vCPUs (AMD EPYC, Intel Xeon).", "r²SCAN optical spectrum in VASP, 4 runs (100 atoms): 425 to 730 s each on 16 vCPUs (AMD EPYC, Intel Xeon)."]}